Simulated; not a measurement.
{"formula": "TiMnRhSn", "space_group": "F-43m", "property": "relaxed structure and formation energy", "method": {"name": "r²SCAN", "program": "dft", "known_error": "On magnetic metals in our tests, it missed measured formation enthalpies by 0.08 eV per atom and volumes by 2% on average. Its competing phases and elements may have used any of our builds. Put on one zero, their energies agreed within 0.13 meV per atom in nine of ten, but about one magnetic run in fifty ended in another state."}, "notes": ["A learned potential took the relaxation's first steps, and DFT finished it. No distortion of lower symmetry was looked for, except any that an order of spins or orbitals brings, so the crystal may be unstable against one.", "The values with spin–orbit coupling rest on a further run, with no atom moved and the spins started along c. All the others leave it out.", "The hull is built from a list of measured and predicted phases of these elements, in the same method. Most of those were relaxed by a learned potential and then loosely by DFT, which in a few left the potential's cell as it was.", "In our tests the cohesive energies of 22 transition metals missed by 0.4 eV per atom on average, and a compound carries its elements' errors in proportion.", "The states at the Fermi level are averaged over about 0.1 eV.", "Our list of phases has no other structure of this formula, so none was compared.", "r²SCAN puts grey tin, the reference for Sn, about 0.1 eV per atom too far below white tin, the metal (against the real difference in Mehl et al., arXiv:2010.07168). So a metal's formation energy can be about 0.1 eV too high for each Sn atom, as our fit to measured intermetallics also finds, with a wide scatter. That changes its energy above the hull only where elemental Sn is a competing phase.", "r²SCAN can give a metal moments that are too large, or that the real one lacks, and can choose the wrong order."], "caution": "Some of these results are doubtful; see the notes after them.", "structure": {"cell": {"a": 6.32}, "sites": [["Ti", "4a", 0, 0, 0], ["Mn", "4c", 0.25, 0.25, 0.25], ["Rh", "4d", 0.75, 0.75, 0.75], ["Sn", "4b", 0.5, 0.5, 0.5]], "relaxed_in": "r²SCAN", "before_relaxation": {"source": "a calculated one from the Open Quantum Materials Database", "space_group": "F-43m", "cell": {"a": 6.203}, "sites": [["Ti", "4a", 0, 0, 0], ["Mn", "4c", 0.25, 0.25, 0.25], ["Rh", "4d", 0.75, 0.75, 0.75], ["Sn", "4b", 0.5, 0.5, 0.5]]}}, "values": {"formation_energy_eV_per_atom": -0.451, "energy_above_hull_meV_per_atom": 86, "cohesive_energy_eV_per_atom": 4.6, "band_gap_eV": 0.0, "states_at_fermi_level_per_eV_per_atom": 0.65, "unenhanced_sommerfeld_coefficient_mJ_per_K2_per_mol_of_atoms": 1.54, "density_g_per_cm3": 8.54, "volume_Å3_per_atom": 15.78, "magnetic_order": "antiferromagnetic", "kind_of_order_is_decided_in_this_method": true, "net_moment_μB_per_formula_unit": 0.0, "formation_energy_with_spin_orbit_eV_per_atom": -0.449, "band_gap_with_spin_orbit_eV": 0.0, "states_at_fermi_level_with_spin_orbit_per_eV_per_atom": 0.66, "dimensions_of_bonding": 3, "is_polar": false, "nearest_neighbours_Å": {"Mn–Sn": 2.74, "Ti–Mn": 2.74, "Ti–Rh": 2.74}, "neighbours": {"Ti": "4 Mn at 2.74 Å, 4 Rh at 2.74 Å and 6 Sn at 3.16 Å", "Mn": "4 Sn at 2.74 Å, 4 Ti at 2.74 Å and 6 Rh at 3.16 Å", "Rh": "4 Ti at 2.74 Å, 4 Sn at 2.74 Å and 6 Mn at 3.16 Å", "Sn": "4 Mn at 2.74 Å, 4 Rh at 2.74 Å and 6 Ti at 3.16 Å"}, "lowest_mixture_of_other_formulas": [{"formula": "Ti7Rh7Sn6", "space_group": "Cm", "share_of_atoms": 0.625, "formation_energy_eV_per_atom": -0.736, "structure_is_from": "our own calculations"}, {"formula": "Mn3Rh", "space_group": "Pm-3m", "share_of_atoms": 0.125, "formation_energy_eV_per_atom": -0.331, "structure_is_from": "the Materials Project"}, {"formula": "Mn3Sn", "space_group": "Pm-3m", "share_of_atoms": 0.125, "formation_energy_eV_per_atom": -0.056, "structure_is_by_analogy": true}, {"formula": "Mn2TiSn", "space_group": "Fm-3m", "share_of_atoms": 0.125, "formation_energy_eV_per_atom": -0.228, "structure_is_by_analogy": true}], "energy_above_that_mixture_meV_per_atom": 86}, "notes_on_the_results": {"notes": ["The formation energy is relative to ω-Ti (lower in r²SCAN than its usual form), antiferromagnetic δ-Mn (lower in r²SCAN than its usual form), fcc Rh and grey Sn.", "The Mn₃Sn in the mixture lies 17 meV per atom below a measured form, which is in space group P6_3/mmc (COD 1522909).", "In its magnetic order, a distortion strains the crystal by up to 1.4%, which is averaged out in the structure that is given."]}, "run_times": {"relaxation_and_ground_state": ["The learned potential PET-OMat, first guess at the structure, which DFT may not use (4 atoms): 8 s on 4 vCPUs (AMD EPYC).", "r²SCAN single point (4 atoms, 6×6×6 k-mesh, spin-polarised): 18 s on 4 vCPUs (Intel Xeon).", "r²SCAN relaxation (4 atoms, 9×9×9 k-mesh, spin-polarised, 5 steps): 23 s on 4 vCPUs (Intel Xeon).", "r²SCAN relaxation, 3 runs (spin-polarised): from 8 s (4 atoms, 15×15×15 k-mesh, 4 steps) to 14 s (8 atoms, 294 k-points, 6 steps) on 16 vCPUs (AMD EPYC), summing to 34 s.", "r²SCAN single point, 7 runs (spin-polarised): from 7 s (4 atoms, 8×8×8 k-mesh, light settings) to 60 s (8 atoms, 720 k-points) on 4 vCPUs (Intel Xeon), summing to 2.7 min.", "r²SCAN single point with band energies (8 atoms, 720 k-points, bands at 186 k-points, spin-polarised): 39 s on 16 vCPUs (Intel Xeon).", "r²SCAN single point with density of states (8 atoms, 245 k-points, 1,960-point k-mesh for the density of states, spin-polarised): 9 s on 16 vCPUs (AMD EPYC).", "r²SCAN+SOC single point with density of states (8 atoms, 245 k-points, 1,960-point k-mesh for the density of states): 26 s on 16 vCPUs (AMD EPYC).", "Together these used 43 vCPU-minutes."]}}